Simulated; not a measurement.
{"formula": "MoRh2Cu", "space_group": "I4/mmm", "property": "orbital make-up of the electronic states", "method": {"name": "r²SCAN, with Löwdin's projections of the states", "program": "our DFT code", "known_error": "In our tests on 61 crystals, our DFT code and VASP agreed within 0.05 eV on a centre and 1 point on a share nine times in ten, but another choice of orbitals often changes a share by 10 to 60% of itself, and typically moves a centre by 0.1 eV, or by 0.3 for an early metal's d and 0.7 for a metal's p."}, "notes": ["Our DFT code projects the states on free atoms' orbitals, made orthogonal by Löwdin's method, and our own script averages over energy, so counts and shares are approximate.", "A shell's centre is the mean energy of the middle 80% of its filled states, over all its element's atoms, and its marks are the means around their 10% and 90% points. Its count includes its share of the bonds, so a formally empty shell has one too.", "Energies are from the Fermi level, and states are counted down to −12 eV, or −17 for Mo 4d. A shell may have gaps between its marks, so its centre is a mean and needn't be a level. Weight in a distant band can pull a mark far out, and the centre too.", "Densities of states are of both spins, and are converged to about 5%, except beside narrow peaks and in dips. Those at the Fermi level are averaged over about 0.1 eV, so beside a steep edge they take in its tail.", "The rest of the states lies in shells that aren't named, such as most elements' outer s, or in no orbital, as between the atoms. Most metals' empty p shells aren't projected on, so their neighbours' counts and shares take in part of that weight."], "structure": {"cell": {"a": 3.867, "c": 7.277}, "sites": [["Mo", "2a", 0, 0, 0], ["Rh", "4d", 0, 0.5, 0.25], ["Cu", "2b", 0, 0, 0.5]], "relaxed_in": "r²SCAN", "starting_structure": "a calculated one from the Alexandria database"}, "values": {"filled_shells": {"Mo 4d": {"electrons_per_atom": 5.1, "centre_eV": -3.24, "lower_mark_eV": -5.5, "upper_mark_eV": -0.8}, "Rh 4d": {"electrons_per_atom": 8.2, "centre_eV": -3.09, "lower_mark_eV": -5.3, "upper_mark_eV": -0.9}, "Cu 3d": {"electrons_per_atom": 9.6, "centre_eV": -3.1, "lower_mark_eV": -4.7, "upper_mark_eV": -1.6}}, "states_at_the_fermi_level_per_eV_per_atom": 0.51, "mean_states_per_eV_per_atom_in_ranges_from_the_fermi_level": {"−1.5 to 0 eV": 0.96, "−0.3 to 0 eV": 0.52, "0 to 0.3 eV": 0.55, "0 to 1.5 eV": 0.89}, "shares_at_the_fermi_level_percent": {"Rh 4d": 43, "Mo 4d": 35, "Cu 3d": 7, "the rest": 15}, "states_at_the_fermi_level_per_eV_per_atom_of_its_element": {"Mo 4d": 0.71, "Rh 4d": 0.43, "Cu 3d": 0.15}}, "ground_state": {"method": "r²SCAN", "program": "our DFT code", "energy_above_hull_meV_per_atom": 54, "magnetic_order": "none"}, "notes_on_the_results": {"notes": ["Within 1.5 eV of the Fermi level the density of states, per eV and atom and averaged over about 0.1 eV, is highest (1.40) at the lower end of that range. Within 1.5 eV of the Fermi level it is lowest (0.51) at the Fermi level."]}, "run_times": {"this_property": ["Our DFT code, r²SCAN single point with density of states (4 atoms, 10×10×10 k-mesh, 19×19×19 k-mesh for the density of states): 20 s on 4 vCPUs (AMD EPYC)."]}}